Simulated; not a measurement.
{"formula": "Pd8InAl2", "space_group": "C2/m", "property": "plasma frequency and Fermi velocity", "method": {"name": "r²SCAN", "program": "The DFT code and BoltzTraP2 26.3.1", "known_error": "In our tests on 28 metals, its plasma frequencies missed the measured ones by 13% in the median and were mostly too high, most of all in the magnets Fe and FeSn, at 1.7 and 2.6 times the measured."}, "notes": ["BoltzTraP2 interpolated the bands from 7352 irreducible k-points. The sums over the Fermi surface are at 300 K, without spin–orbit coupling. The plasma frequency is Drude's, unscreened. All electrons are taken to have one mean free path λ, which isn't calculated. Correlations that make electrons heavier are left out."], "structure": {"cell": {"a": 13.724, "b": 4.072, "c": 6.291, "beta": 109.26}, "sites": [["Pd", "4i", 0.1056, 0, 0.4734], ["Pd", "4i", 0.1796, 0, 0.931], ["Pd", "4i", 0.3421, 0, 0.7719], ["Pd", "4i", 0.4583, 0, 0.2713], ["In", "2a", 0, 0, 0], ["Al", "4i", 0.283, 0, 0.3406]], "relaxed_in": "r²SCAN", "starting_structure": "a calculated one from the Alexandria database"}, "values": {"plasma_frequency_eV": 5.36, "rms_fermi_velocity_1e5_m_per_s": 6.93, "resistivity_times_mean_free_path_1e-16_ohm_m2": 12.5, "lowest_plasma_frequency_eV": 5.0, "highest_plasma_frequency_eV": 5.96, "resistivity_times_mean_free_path_along_best_axis_1e-16_ohm_m2": 10.1, "resistivity_times_mean_free_path_along_worst_axis_1e-16_ohm_m2": 15.1}, "ground_state": {"method": "r²SCAN", "program": "dft", "energy_above_hull_meV_per_atom": 29, "magnetic_order": "none"}, "notes_on_the_results": {"notes": ["The plasma frequency is 5.96 eV at 25° from c, 5.07 along b and 5.00 at 17° from [101], with a root mean square of 5.36. On their own k-mesh, these sums have 0.35 states per eV and atom at the Fermi level.", "The resistivity times λ is 10.1 × 10⁻¹⁶ Ω m² at 15° from c, 13.4 along b and 15.1 at 15° from the normal to the bc plane, with a harmonic mean of 12.5."]}, "run_times": {"this_property": ["r²SCAN single point with band energies, 18 runs (11 atoms, 300 k-points): from 15 s (bands at 128 k-points) to 31 s (bands at 919 k-points) on 16 vCPUs (AMD EPYC), summing to 7.4 min.", "BoltzTraP2, band interpolation and Boltzmann transport, 4 runs (11 atoms, 6 bands): from 11 s (128 irreducible k-points) to 62 s (2,646 irreducible k-points) on 4 vCPUs (AMD EPYC), summing to 98 s.", "BoltzTraP2, band interpolation and Boltzmann transport (11 atoms, 6 bands, 7,352 irreducible k-points): 3.7 min on 32 vCPUs (AMD EPYC).", "Together these used 4.1 vCPU-hours."]}}